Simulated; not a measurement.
{"formula": "La5Sn3I", "space_group": "P6_3/mcm", "property": "Bader charges", "method": {"name": "r²SCAN, with Bader's analysis of the density", "program": "our DFT code", "known_error": "In our tests on over 100 crystals, our DFT code's and VASP's mean charges of an element differed by 0.01 e in the median, and by about 0.3 e at most, in perchlorates, where our DFT code's match a calculation with all the electrons."}, "notes": ["Sites are numbered by element in the order of the structure's list, and are given only where an element's atoms differ by 0.05 e or more.", "A Bader charge is not an oxidation state: in a salt it's usually smaller, and in an alloy it also counts how the atoms share the space.", "Our own script averages the atoms' charges, and gives any maximum of the density on a bond between two like atoms of a non-metal or metalloid to those atoms.", "Electrons between the atoms, as in an electride, count as an atom's unless the density has a maximum there.", "The values leave out spin–orbit coupling.", "The remaining notes are on the crystal's structure and ground state.", "r²SCAN can give a metal moments that are too large, or that the real one lacks, and can choose the wrong order."], "caution": "The crystal's structure or ground state is in some doubt; see the notes after the results.", "values": {"mean_charges_e": {"La": 1.28, "Sn": -1.86, "I": -0.83}, "charges_of_unlike_sites_e": {"La1": 1.16, "La2": 1.36}, "mean_basin_volumes_Å3": {"La": 26.5, "Sn": 43.8, "I": 33.7}}, "structure": {"cell": {"a": 9.794, "c": 7.164}, "sites": [["La", "4d", "1/3", "2/3", 0], ["La", "6g", 0.278, 0, 0.25], ["Sn", "6g", 0.6151, 0, 0.25], ["I", "2b", 0, 0, 0]], "relaxed_in": "r²SCAN", "starting_structure": "a measured one from the Crystallography Open Database"}, "ground_state": {"method": "r²SCAN", "program": "our DFT code", "energy_above_hull_meV_per_atom": 0, "magnetic_order": "ferromagnetic"}, "notes_on_the_results": {"notes": ["The remaining notes are on the crystal's structure and ground state.", "Its volume ends 5% larger than in the measured structure from which it began, which is beyond the usual error."]}, "run_times": {"this_property": ["Our DFT code, r²SCAN single point with Bader charges (18 atoms, 175 k-points, spin-polarised): 2.0 min on 16 vCPUs (Intel Xeon)."]}}